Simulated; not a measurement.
{"formula": "RbCdRuBr6", "space_group": "C2", "property": "relaxed structure and formation energy", "method": {"name": "r²SCAN+rVV10", "program": "dft"}, "notes": ["A learned potential took the relaxation's first steps, and DFT finished it. No distortion of lower symmetry was looked for, except any that an order of spins or orbitals brings, so the crystal may be unstable against one.", "The hull is built from a list of measured and predicted phases of these elements, in the same method. Most of those were relaxed by a learned potential and then loosely by DFT, which in a few left the potential's cell as it was.", "In our tests the cohesive energies of 22 transition metals missed by 0.4 eV per atom on average, and a compound carries its elements' errors in proportion.", "A label such as Rb1 counts that element's sites, in the structure's order.", "The formation energy is relative to bcc Rb, hcp Cd, hcp Ru and solid Br₂.", "Our list of phases has no other structure of this formula, so none was compared.", "Without a U, the gap in r²SCAN+rVV10 of a compound with moments on an open d shell can be several times too narrow.", "The calculation leaves out spin–orbit coupling, which is strong on Ru, and can change or remove the moments, and with them the order and any gap.", "r²SCAN+rVV10 can choose the wrong magnetic order, or give one to a crystal that really has none."], "caution": "Some of these results are doubtful; see the notes after them.", "structure": {"cell": {"a": 15.837, "b": 11.573, "c": 7.03, "beta": 113.97}, "sites": [["Rb", "2a", 0, 0, 0], ["Rb", "2b", 0, 0.4253, 0.5], ["Cd", "4c", 0.2434, 0.7881, 0.6983], ["Ru", "4c", 0.2462, 0.1281, 0.7838], ["Br", "4c", 0.1391, 0.253, 0.8816], ["Br", "4c", 0.1399, 0.152, 0.4076], ["Br", "4c", 0.1492, 0.9594, 0.7942], ["Br", "4c", 0.1499, 0.4867, 0.2854], ["Br", "4c", 0.1499, 0.626, 0.8312], ["Br", "4c", 0.158, 0.7898, 0.27]], "relaxed_in": "r²SCAN+rVV10", "before_relaxation": {"source": "a calculated one from the Alexandria database", "space_group": "P312", "cell": {"a": 7.009, "c": 7.634}, "sites": [["Rb", "1a", 0, 0, 0], ["Cd", "1d", "1/3", "2/3", 0.5], ["Ru", "1f", "2/3", "1/3", 0.5], ["Br", "6l", 0.3829, 0.0312, 0.3072]]}}, "values": {"formation_energy_eV_per_atom": -0.934, "energy_above_hull_meV_per_atom": 60, "cohesive_energy_eV_per_atom": 2.91, "band_gap_eV": 0.58, "gap_is_direct": false, "least_direct_gap_eV": 0.59, "density_g_per_cm3": 4.39, "volume_Å3_per_atom": 32.7, "magnetic_order": "ferromagnetic", "kind_of_order_is_decided_in_this_method": false, "net_moment_μB_per_formula_unit": 1.0, "dimensions_of_bonding": 3, "is_polar": true, "nearest_neighbours_Å": {"Ru–Br": 2.5, "Cd–Br": 2.73, "Rb–Br": 3.27}, "neighbours": {"Rb1": "8 Br (6 at 3.27 to 3.45 and 2 at 3.95 Å)", "Rb2": "8 Br (6 at 3.35 to 3.46 and 2 at 4.06 Å)", "Cd": "6 Br at 2.73 to 2.83 Å [CdBr₆ octahedron, angles 76 to 106°]", "Ru": "6 Br (2 at 2.50, 1 at 2.51 and 3 at 2.53 Å) [RuBr₆ octahedron, angles 86 to 97°]", "Br1 and Br2": "1 Ru at 2.51 to 2.53 Å, 1 Cd at 2.75 to 2.81 Å (Ru–Br–Cd 96 to 98°) and 2 Rb (1 at 3.32 to 3.35 and 1 at 3.95 to 4.06 Å)", "Br3, Br4, Br5 and Br6": "1 Ru at 2.50 to 2.53 Å, 1 Cd at 2.73 to 2.83 Å (Ru–Br–Cd 96 to 99°) and 1 Rb at 3.27 to 3.46 Å"}, "shortest_distances_of_other_pairs_Å": {"Cd–Ru": 3.92}, "lowest_mixture_of_other_formulas": [{"formula": "Rb3Ru2Br9", "space_group": "P6_3/mmc", "share_of_atoms": 0.518, "formation_energy_eV_per_atom": -1.126, "structure_is_by_analogy": true}, {"formula": "CdBr2", "space_group": "P6_3mc", "share_of_atoms": 0.333, "formation_energy_eV_per_atom": -1.048, "structure_is_from": "the Materials Project"}, {"formula": "RuBr3", "space_group": "Pmmn", "share_of_atoms": 0.148, "formation_energy_eV_per_atom": -0.405, "structure_is_from": "the Materials Project"}], "energy_above_that_mixture_meV_per_atom": 60}, "notes_on_the_results": {"notes": ["Opposed spins lay about as low or lower in the rougher runs, and that order may not have been relaxed in the structure by which parallel spins then gained, so the kind of order isn't decided.", "The crystal's relaxation began in space group P312 with 9 atoms in the primitive cell, and didn't keep that symmetry.", "Through its 6 Br, Cd shares edges with 3 Ru. Through its 6 Br, Ru shares edges with 3 Cd. That count leaves out Rb.", "The band gap is indirect, from a point near k = (0.49, 0, −0.48) to the zone-boundary point k = (0.5, 0.5, −0.5). At their nearest, the two edges' k-points lie 0.27 Å⁻¹ apart. Both edges of the gap belong to the minority spin. The least direct gap within one spin lies at the zone-boundary point k = (0.5, 0.5, −0.5). Here k is in the reciprocal axes of the conventional cell."], "on_the_method": {"known_error": "On compounds with a large volume per atom in our tests, it missed measured formation enthalpies by 0.06 eV per atom and volumes by 1.7% on average. Its competing phases and elements may have used any of our builds. Put on one zero, their energies agreed within 0.13 meV per atom in nine of ten, but about one magnetic run in fifty ended in another state."}}, "run_times": {"relaxation_and_ground_state": ["The learned potential PET-MAD, first guess at the structure, which DFT may not use (9 atoms): 7 s on 4 vCPUs (AMD EPYC).", "r²SCAN+rVV10 single point, 4 runs (9 atoms, spin-polarised): from 47 s (150 k-points, light settings) to 66 s (5×5×5 k-mesh, light settings) on 4 vCPUs (Intel Xeon), summing to 3.6 min.", "r²SCAN+rVV10 single point, 5 runs (spin-polarised): from 30 s (18 atoms, 75 k-points, light settings) to 54 s (9 atoms, 448 k-points) on 16 vCPUs (Intel Xeon), summing to 3.0 min.", "r²SCAN+rVV10 relaxation (9 atoms, 150 k-points, spin-polarised, 6 steps): 2.1 min on 16 vCPUs (Intel Xeon).", "r²SCAN+rVV10 single point (9 atoms, 5×5×5 k-mesh, light settings): 9 s on 4 vCPUs (Intel Xeon).", "r²SCAN+rVV10 single point, 11 runs (spin-polarised): from 21 s (9 atoms, 81 k-points, light settings) to 2.4 min (36 atoms, 48 k-points, light settings) on 16 vCPUs (Intel Xeon), summing to 13 min.", "r²SCAN+rVV10 relaxation, 3 runs (spin-polarised): from 44 s (18 atoms, 36 k-points, 6 steps) to 3.5 min (36 atoms, 18 k-points, 12 steps) on 16 vCPUs (Intel Xeon), summing to 6.0 min.", "r²SCAN+rVV10 single point with band energies, 2 runs (18 atoms, 75 k-points, spin-polarised): 83 s (bands at 24 k-points) and 3.0 min (bands at 90 k-points) on 16 vCPUs (Intel Xeon).", "Together these used 7.8 vCPU-hours."]}}